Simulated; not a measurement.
{"formula": "Sr2Ru3O10", "space_group": "P-1", "property": "electric field gradients and quadrupole couplings", "method": {"name": "r²SCAN", "program": "dft", "known_error": "In our tests on 74 crystals, none a known magnet or with a U, 83 quadrupole couplings lay typically 10% from the measured ones, but small ones can be far off, and in four salts with nearly degenerate d orbitals Fe's Mössbauer splittings were mostly 1.6 to 3 times too large."}, "notes": ["The gradients are for atoms at rest. Vzz is the tensor's principal value of largest size. A coupling is the size of eQVzz/h, for the isotope's tabulated quadrupole moment Q (Stone, IAEA, INDC(NDS)-0833, 2021). A site's number counts its element's sites in the structure's order.", "The gradients are those of the magnetic state, whose order, uneven filling of the orbitals or slight distortion can give a site a gradient or an asymmetry that the structure's symmetry forbids. Where it makes a site's atoms differ, the largest is given. An NQR line leaves out the hyperfine field of that order, which would split it.", "The remaining notes are on the crystal's structure and ground state.", "r²SCAN can choose the wrong magnetic order, or give one to a crystal that really has none."], "caution": "Some of these results are doubtful; see the notes after them.", "values": {"sites": {"Sr1": {"Vzz_1e21_V_per_m2": -2.68, "asymmetry": 0.52, "isotope": "87Sr", "quadrupole_coupling_size_MHz": 19.8, "highest_NQR_line_MHz": 3.22}, "Sr2": {"Vzz_1e21_V_per_m2": 3.15, "asymmetry": 0.81, "isotope": "87Sr", "quadrupole_coupling_size_MHz": 23.2, "highest_NQR_line_MHz": 3.65}, "Ru1": {"Vzz_1e21_V_per_m2": -5.76, "asymmetry": 0.78, "isotope": "101Ru", "quadrupole_coupling_size_MHz": 64.1, "highest_NQR_line_MHz": 17.6}, "Ru2": {"Vzz_1e21_V_per_m2": 2.31, "asymmetry": 0.84, "isotope": "101Ru", "quadrupole_coupling_size_MHz": 25.7, "highest_NQR_line_MHz": 6.98}, "Ru3": {"Vzz_1e21_V_per_m2": 7.45, "asymmetry": 0.37, "isotope": "101Ru", "quadrupole_coupling_size_MHz": 82.9, "highest_NQR_line_MHz": 24.2}, "O1": {"Vzz_1e21_V_per_m2": 9.56, "asymmetry": 0.57, "Vzz_axis": "towards a neighbouring Ru", "isotope": "17O", "quadrupole_coupling_size_MHz": 5.92, "highest_NQR_line_MHz": 1.68}, "O2": {"Vzz_1e21_V_per_m2": 9.09, "asymmetry": 0.72, "Vzz_axis": "towards a neighbouring Ru", "isotope": "17O", "quadrupole_coupling_size_MHz": 5.63, "highest_NQR_line_MHz": 1.56}, "O3": {"Vzz_1e21_V_per_m2": -6.2, "asymmetry": 0.47, "Vzz_axis": "at 88° to its shortest bond (to Ru)", "isotope": "17O", "quadrupole_coupling_size_MHz": 3.84, "highest_NQR_line_MHz": 1.11}, "O4": {"Vzz_1e21_V_per_m2": -6.6, "asymmetry": 0.32, "Vzz_axis": "at 89° to its shortest bond (to Ru)", "isotope": "17O", "quadrupole_coupling_size_MHz": 4.09, "highest_NQR_line_MHz": 1.2}, "O5": {"Vzz_1e21_V_per_m2": 7.47, "asymmetry": 0.47, "Vzz_axis": "at 23° to its shortest bond (to Ru)", "isotope": "17O", "quadrupole_coupling_size_MHz": 4.63, "highest_NQR_line_MHz": 1.33}, "O6": {"Vzz_1e21_V_per_m2": 7.02, "asymmetry": 0.16, "Vzz_axis": "towards a neighbouring Ru", "isotope": "17O", "quadrupole_coupling_size_MHz": 4.34, "highest_NQR_line_MHz": 1.3}, "O7": {"Vzz_1e21_V_per_m2": -5.45, "asymmetry": 0.83, "Vzz_axis": "at 84° to its shortest bond (to Ru)", "isotope": "17O", "quadrupole_coupling_size_MHz": 3.37, "highest_NQR_line_MHz": 0.917}, "O8": {"Vzz_1e21_V_per_m2": 8.46, "asymmetry": 0.71, "Vzz_axis": "at 23° to its shortest bond (to Ru)", "isotope": "17O", "quadrupole_coupling_size_MHz": 5.24, "highest_NQR_line_MHz": 1.45}, "O9": {"Vzz_1e21_V_per_m2": 10.5, "asymmetry": 0.12, "Vzz_axis": "towards a neighbouring Ru", "isotope": "17O", "quadrupole_coupling_size_MHz": 6.5, "highest_NQR_line_MHz": 1.95}, "O10": {"Vzz_1e21_V_per_m2": 8.76, "asymmetry": 0.5, "Vzz_axis": "at 36° to its shortest bond (to Ru)", "isotope": "17O", "quadrupole_coupling_size_MHz": 5.42, "highest_NQR_line_MHz": 1.56}, "O11": {"Vzz_1e21_V_per_m2": -9.39, "asymmetry": 0.04, "Vzz_axis": "at 85° to its shortest bond (to Ru)", "isotope": "17O", "quadrupole_coupling_size_MHz": 5.81, "highest_NQR_line_MHz": 1.74}}}, "structure": {"cell": {"a": 5.69, "b": 7.698, "c": 9.467, "alpha": 69.17, "beta": 73.08, "gamma": 89.65}, "sites": [["Sr", "2i", 0.1117, 0.7286, 0.2799], ["Sr", "2i", 0.2124, 0.3031, 0.0789], ["Ru", "2i", 0.2641, 0.0022, 0.4993], ["Ru", "2i", 0.3165, 0.9743, 0.8676], ["Ru", "2i", 0.4098, 0.5181, 0.6687], ["O", "1a", 0, 0, 0], ["O", "1d", 0.5, 0, 0], ["O", "2i", 0.0139, 0.1659, 0.4668], ["O", "2i", 0.1217, 0.5369, 0.7961], ["O", "2i", 0.1485, 0.9702, 0.721], ["O", "2i", 0.2798, 0.721, 0.9685], ["O", "2i", 0.2841, 0.5067, 0.5036], ["O", "2i", 0.36, 0.0271, 0.2772], ["O", "2i", 0.3601, 0.2571, 0.7726], ["O", "2i", 0.3705, 0.4599, 0.2363], ["O", "2i", 0.4774, 0.8, 0.5481]], "relaxed_in": "r²SCAN", "starting_structure": "a calculated one from the Alexandria database"}, "ground_state": {"method": "r²SCAN", "program": "dft", "energy_above_hull_meV_per_atom": 47, "magnetic_order": "antiferromagnetic"}, "notes_on_the_results": {"notes": ["By Löwdin's projections, O1's p orbital along the axis of Vzz holds 1.49 electrons, and the two across it 1.71 each on average; O11's p orbital along the axis of Vzz holds 1.74 electrons, and the two across it 1.55 each on average; O9's p orbital along the axis of Vzz holds 1.47 electrons, and the two across it 1.72 each on average. These counts move charge from anions to cations, so they compare only between sites with like neighbours, and to about 0.03 electron. In our tests such counts followed large changes of a gradient, but not always those of about 10%.", "Where the asymmetry is near 1, Vzz's sign and axis say little.", "The remaining notes are on the crystal's structure and ground state.", "The crystal's relaxation began in space group C2/m with 30 atoms in the primitive cell, and didn't keep that symmetry.", "Without a U, the gap in r²SCAN of a compound with moments on an open d shell can be several times too narrow.", "The ground state leaves out spin–orbit coupling, which is strong on Ru, and can change or remove the moments, and with them the order and any gap."]}, "run_times": {"this_property": ["r²SCAN single point with electric field gradients (30 atoms, 324 k-points, spin-polarised): 6.5 min on 16 vCPUs (AMD EPYC).", "r²SCAN single point (30 atoms, 324 k-points, spin-polarised): 7.6 min on 16 vCPUs (AMD EPYC).", "Together these used 3.8 vCPU-hours."]}}